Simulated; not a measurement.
{"formula": "Pd8AlTe2", "space_group": "C2/m", "property": "relaxed structure and formation energy", "method": {"name": "r²SCAN", "program": "dft", "known_error": "On alloys and other crystals with few anions or none in our tests, it missed measured formation enthalpies by 0.05 eV per atom and volumes by 1.5% on average. Its competing phases and elements may have used any of our builds. Put on one zero, their energies agreed within 0.13 meV per atom in nine of ten, but about one magnetic run in fifty ended in another state."}, "notes": ["A learned potential took the relaxation's first steps, and DFT finished it. No distortion of lower symmetry was looked for, except any that an order of spins or orbitals brings, so the crystal may be unstable against one.", "The values with spin–orbit coupling rest on a further run, with no atom moved. All the others leave it out.", "The hull is built from a list of measured and predicted phases of these elements, in the same method. Most of those were relaxed by a learned potential and then loosely by DFT, which in a few left the potential's cell as it was.", "In our tests the cohesive energies of 22 transition metals missed by 0.4 eV per atom on average, and a compound carries its elements' errors in proportion.", "The states at the Fermi level are averaged over about 0.1 eV.", "A label such as Pd1 counts that element's sites, in the structure's order.", "The formation energy is relative to fcc Pd (ferromagnetic in r²SCAN, unlike the real metal; the moments lower that metal by about 10 meV per Pd atom), fcc Al and trigonal Te.", "Our list of phases has no other structure of this formula, so none was compared."], "values": {"formation_energy_eV_per_atom": -0.41, "energy_above_hull_meV_per_atom": 24, "cohesive_energy_eV_per_atom": 4.13, "band_gap_eV": 0.0, "states_at_fermi_level_per_eV_per_atom": 0.36, "unenhanced_sommerfeld_coefficient_mJ_per_K2_per_mol_of_atoms": 0.86, "density_g_per_cm3": 10.32, "volume_Å3_per_atom": 16.58, "magnetic_order": "none", "formation_energy_with_spin_orbit_eV_per_atom": -0.4, "band_gap_with_spin_orbit_eV": 0.0, "states_at_fermi_level_with_spin_orbit_per_eV_per_atom": 0.36, "dimensions_of_bonding": 3, "is_polar": false, "nearest_neighbours_Å": {"Pd–Al": 2.56, "Pd–Te": 2.63}, "neighbours": {"Pd1": "1 Al at 2.60 Å, 2 Te at 2.64 Å and 7 Pd at 2.76 to 3.15 Å", "Pd2": "1 Al at 2.58 Å, 3 Te (1 at 2.64 and 2 at 2.80 Å) and 8 Pd at 2.79 to 3.08 Å", "Pd3": "3 Te (1 at 2.69 and 2 at 2.88 Å) and 8 Pd at 2.80 to 3.15 Å", "Pd4": "2 Al at 2.56 Å, 1 Te at 2.63 Å and 7 Pd at 2.76 to 2.86 Å [1 more Te at 3.34 Å]", "Al": "8 Pd (4 at 2.56, 2 at 2.58 and 2 at 2.60 Å)", "Te": "9 Pd at 2.63 to 2.88 Å"}, "lowest_mixture_of_other_formulas": [{"formula": "Pd5Al", "space_group": "Pnma", "share_of_atoms": 0.545, "formation_energy_eV_per_atom": -0.463, "structure_is_from": "the Materials Project"}, {"formula": "Pd3Te2", "space_group": "R32", "share_of_atoms": 0.455, "formation_energy_eV_per_atom": -0.398, "structure_is_from": "OQMD"}], "energy_above_that_mixture_meV_per_atom": 24}, "structure": {"cell": {"a": 14.298, "b": 4.238, "c": 6.586, "beta": 113.89}, "sites": [["Pd", "4i", 0.0848, 0, 0.431], ["Pd", "4i", 0.1681, 0, 0.9414], ["Pd", "4i", 0.3209, 0, 0.7354], ["Pd", "4i", 0.4711, 0, 0.184], ["Al", "2a", 0, 0, 0], ["Te", "4i", 0.3251, 0, 0.3305]], "relaxed_in": "r²SCAN", "before_relaxation": {"source": "a calculated one from the Alexandria database", "space_group": "C2/m", "cell": {"a": 14.298, "b": 4.305, "c": 6.657, "beta": 114.42}, "sites": [["Pd", "4i", 0.085, 0, 0.4304], ["Pd", "4i", 0.1683, 0, 0.9409], ["Pd", "4i", 0.3181, 0, 0.7316], ["Pd", "4i", 0.4711, 0, 0.182], ["Al", "2a", 0, 0, 0], ["Te", "4i", 0.3262, 0, 0.3321]]}}, "notes_on_the_results": {"notes": ["Through its 2 Te, Pd1 shares edges with 2 Pd, and corners with 12 Pd (Pd–Te–Pd 67 to 148°). Through their 3 Te, Pd2 and Pd3 each share edges with 4 Pd, and corners with 16 Pd (Pd–Te–Pd 62 to 148°). Through its 1 Te, Pd4 shares corners with 8 Pd (Pd–Te–Pd 62 to 135°). That count leaves out Al.", "No lower state came from starting with parallel spins."]}, "run_times": {"relaxation_and_ground_state": ["The learned potential PET-MAD, first guess at the structure, which DFT may not use (11 atoms): 13 s on 4 vCPUs (AMD EPYC).", "r²SCAN single point, 2 runs (11 atoms): 15 s (48 k-points, spin-polarised) and 18 s (192 k-points, light settings) on 4 vCPUs (AMD EPYC).", "r²SCAN single point, 3 runs (11 atoms): from 8 s (192 k-points, spin-polarised, light settings) to 17 s (480 k-points) on 16 vCPUs (AMD EPYC), summing to 37 s.", "r²SCAN relaxation, 2 runs (11 atoms): 21 s (480 k-points, 4 steps) and 22 s (225 k-points, 6 steps) on 16 vCPUs (AMD EPYC).", "r²SCAN single point with band energies (11 atoms, 243 k-points, bands at 368 k-points): 19 s on 16 vCPUs (AMD EPYC).", "r²SCAN single point with density of states (11 atoms, 135 k-points, 1,080-point k-mesh for the density of states): 16 s on 16 vCPUs (AMD EPYC).", "r²SCAN+SOC single point with density of states (11 atoms, 135 k-points, 1,080-point k-mesh for the density of states): 62 s on 16 vCPUs (AMD EPYC).", "Together these used 50 vCPU-minutes."]}}